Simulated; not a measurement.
{"formula": "La6CoIrPt2", "space_group": "R3", "property": "Mössbauer parameters", "of": {"nucleus": "193Ir"}, "method": {"name": "r²SCAN", "program": "dft", "known_error": "These runs use's own PAW data, which differ from the ground state's."}, "notes": ["Spin–orbit coupling is left out, which can move the gradients at and beside Ir and Pt. In our tests it moved some heavy elements' by next to nothing, and Bi's in Bi₂Se₃ by over half.", "The remaining notes are on the crystal's structure and ground state.", "r²SCAN puts the magnetic metals Cr, Fe and Co too low in energy beside many of their compounds, so one that has been made can seem unstable, most of all where that element is among its competing phases."], "structure": {"cell": {"a": 7.273, "c": 19.973}, "sites": [["La", "9b", -0.0015, 0.357, 0], ["La", "9b", 0.0296, 0.6842, 0.8349], ["Co", "3a", 0, 0, 0.2583], ["Ir", "3a", 0, 0, 0.7569], ["Pt", "3a", 0, 0, 0.0722], ["Pt", "3a", 0, 0, 0.5736]], "relaxed_in": "r²SCAN", "starting_structure": "a calculated one from the Alexandria database"}, "values": {"sites": {"Ir": {"isomer_shift_mm_per_s": 3.65, "quadrupole_splitting_mm_per_s": 0.04, "Vzz_1e21_V_per_m2": 0.25, "asymmetry": 0, "Vzz_axis": "along c"}}}, "ground_state": {"method": "r²SCAN", "program": "dft", "energy_above_hull_meV_per_atom": 100, "magnetic_order": "none"}, "notes_on_the_results": {"notes": ["The parameters are for atoms at rest. Velocities are for the γ ray of 73 keV. The splitting has the sign of eQVzz, for the ground level's tabulated quadrupole moment Q of +751 mb (Stone, IAEA, INDC(NDS)-0833, 2021).", "By Löwdin's projections in the DFT code, Ir's d orbitals hold 8.13 electrons, and dxy + dx²−y² − (dxz + dyz)/2 − dz² is +0.01, with z along the axis of Vzz. These counts move charge from anions to cations, so they compare only between sites with like neighbours, and to about 0.03 electron. A positive imbalance makes Vzz more positive, but uneven p orbitals, which aren't counted, often outweigh it.", "The isomer shift is against Ir metal, from the density at the nucleus by a straight line that is fitted to the measured shifts of 7 sites. So few sites make the known error itself unsure, and five of them are complex ions, which we calculated in salts of our own choice."]}, "run_times": {"this_property": ["r²SCAN single point with electric field gradients (10 atoms, 12×12×12 k-mesh): 85 s on 16 vCPUs (Intel Xeon).", "r²SCAN single point with electric field gradients on a coarser k-mesh as a check (10 atoms, 9×9×9 k-mesh): 5.9 min on 4 vCPUs (Intel Xeon).", "r²SCAN single point (10 atoms, 7×7×7 k-mesh): 30 s on 16 vCPUs (AMD EPYC).", "Together these used 54 vCPU-minutes."]}}